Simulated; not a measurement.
{"formula": "SiTe", "space_group": "C2", "property": "effective masses", "method": {"name": "r²SCAN+rVV10 without spin–orbit coupling or phonons, as the bare bands' conductivity masses, averaged over each edge's carriers at 300 K", "program": "The DFT code and BoltzTraP2 26.3.1", "known_error": "In our tests against HSE06 with spin–orbit coupling, r²SCAN's mean masses were 8% off for the electrons of 12 semiconductors and 13% off for the holes of nine, which were mostly too light."}, "notes": ["The layers lie in the ab plane.", "A carrier's mass is the harmonic mean over directions.", "The distance to the next band is the least at one k-point, among the states within 0.1 eV of the edge.", "Spin–orbit coupling on its heavy atoms can change the masses markedly.", "Coordinates of k are in the reciprocal axes of the conventional cell.", "The remaining notes are on the crystal's structure and ground state.", "Without spin–orbit coupling, a narrow gap in r²SCAN+rVV10 of a compound of Sb, Te, Hg or Tl can be too wide as well as too narrow."], "caution": "The crystal's structure or ground state is in some doubt; see the notes after the results.", "values": {"electron_mass_mₑ": 0.38, "electron_masses_by_direction_mₑ": {"along b": 0.2, "at 9° from a": 0.43, "at 9° from the normal to the ab plane": 1.6}, "electron_mass_within_layers_mₑ": 0.28, "electron_density_of_states_mass_mₑ": 0.79, "effective_density_of_conduction_states_at_300_K_per_cm3": 1.8e+19, "conduction_bottom_at": "near k = (0.48, 0, −0.58)", "distance_to_the_next_conduction_band_eV": 0.48, "hole_mass_mₑ": 0.4, "hole_masses_by_direction_mₑ": {"along b": 0.17, "at 4° from [10−1]": 1.0, "at 12° from [101]": 2.0}, "hole_mass_within_layers_mₑ": 0.29, "hole_density_of_states_mass_mₑ": 1.2, "effective_density_of_valence_states_at_300_K_per_cm3": 3.3e+19, "valence_top_at": "near k = (1, 0.11, −0.5)", "distance_to_the_next_valence_band_eV": 0.87}, "structure": {"cell": {"a": 8.525, "b": 4.097, "c": 7.482, "beta": 109.34}, "sites": [["Si", "4c", 0.1798, 0, 0.4995], ["Te", "4c", 0.0826, 0.9346, 0.7833]], "relaxed_in": "r²SCAN+rVV10", "starting_structure": "a calculated one from the Alexandria database"}, "ground_state": {"method": "r²SCAN+rVV10", "program": "dft", "energy_above_hull_meV_per_atom": 112, "magnetic_order": "none"}, "notes_on_the_results": {"notes": ["The remaining notes are on the crystal's structure and ground state.", "Another structure of this formula, one from Alexandria in space group Cmc2_1, lies 54 meV per atom below the crystal."]}, "run_times": {"this_property": ["r²SCAN+rVV10 single point with band energies, 2 runs (4 atoms, 192 k-points): 9 s (bands at 2 k-points) and 40 s (bands at 134 k-points) on 4 vCPUs (AMD EPYC).", "r²SCAN+rVV10 single point with band energies, 4 runs (4 atoms, 192 k-points): from 8 s (bands at 292 k-points) to 13 s (bands at 320 k-points) on 16 vCPUs (AMD EPYC), summing to 42 s.", "BoltzTraP2, band interpolation and Boltzmann transport (4 atoms, 3 bands, 648 irreducible k-points): 7 s on 4 vCPUs (Intel Xeon).", "Together these used 15 vCPU-minutes."]}}